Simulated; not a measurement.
{"formula": "NH4WCl6", "space_group": "C2/c", "property": "a calculation that gave no result", "of": {"calculation": "magnetocrystalline anisotropy", "settings": {"functional": "r2SCAN", "self-consistent": false}}, "method": {"name": "magnetocrystalline anisotropy, for the crystal as relaxed in r²SCAN+U+rVV10 (U = 3 eV on W)", "program": "dft"}, "notes": ["The remaining notes are on the crystal's structure and ground state.", "The magnetic orders were compared without spin–orbit coupling, which is strong on W, and can change which is lowest.", "r²SCAN+U+rVV10 can choose the wrong magnetic order, or give one to a crystal that really has none.", "A U can give moments to a compound with one d electron that really has none, as it does the metal SrVO₃, and VO₂, whose ions really pair."], "caution": "The crystal's structure or ground state is in some doubt; see the notes after the results.", "structure": {"cell": {"a": 11.638, "b": 6.186, "c": 11.819, "beta": 100.68}, "sites": [["N", "4e", 0, 0.1052, 0.25], ["H", "8f", 0.0309, -0.0101, 0.8199], ["H", "8f", 0.0669, 0.2002, 0.2315], ["W", "4c", 0.25, 0.25, 0], ["Cl", "8f", 0.0795, 0.3985, 0.8963], ["Cl", "8f", 0.147, 0.0618, 0.5336], ["Cl", "8f", 0.2099, 0.4081, 0.17]], "relaxed_in": "r²SCAN+U+rVV10 (U = 3 eV on W)", "starting_structure": "a measured one from the Crystallography Open Database"}, "ground_state": {"method": "r²SCAN+U+rVV10", "program": "dft", "energy_above_hull_meV_per_atom": 0, "magnetic_order": "antiferromagnetic", "kind_of_order_is_decided_in_this_method": false}, "notes_on_the_results": {"notes": ["The anisotropy is not settled, since second variation couldn't be solved, and self-consistent runs alone aren't made for an order of so low a symmetry. The finest k-mesh has 50 points, with a smearing of 0.05 eV.", "The remaining notes are on the crystal's structure and ground state.", "The magnetic order is undecided, since the lowest states are too close to rank with confidence.", "The gap depends on the order: in r²SCAN+U+rVV10 and on the same k-points, another state, with a net moment of 1.0 μB per formula unit, has a gap that is 0.14 eV narrower.", "The gap in r²SCAN+U+rVV10 may be too narrow, but a U on Mo or W can also open a gap in a crystal that is really a metal."]}, "run_times": {"this_calculation": ["r²SCAN single point with force-theorem magnetic anisotropy, stopped by an error (24 atoms, 24 k-points, spin-polarised): 44 s on 16 vCPUs (AMD EPYC).", "r²SCAN single point, 2 runs (24 atoms, spin-polarised): 26 s (24 k-points) and 40 s (50 k-points) on 16 vCPUs (AMD EPYC).", "pymatgen, Ewald sums of magnetic dipoles: 1 s on 4 vCPUs (AMD EPYC).", "Together these used 29 vCPU-minutes."]}}